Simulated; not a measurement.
{"material": "β-Ga₂O₃/β-AlIn₀.₂₅Ga₀.₇₅O₃ on β-AlIn₀.₂₅Ga₀.₇₅O₃(−201)", "family": "junctions of β-Ga₂O₃'s alloys", "design": {"substrate": "beta-AlIn0.25Ga0.75O3", "face": "-201", "first": "beta-Ga2O3", "second": "beta-AlIn0.25Ga0.75O3"}, "junction": "β-Ga₂O₃/β-AlIn₀.₂₅Ga₀.₇₅O₃ on β-AlIn₀.₂₅Ga₀.₇₅O₃(−201)", "structure": "β-gallia", "substrate": "β-AlIn₀.₂₅Ga₀.₇₅O₃", "face": "(−201)", "method": {"program": "dft", "version": "0.2.0 for most permittivities and relaxations of superlattices", "settings": "PAW at 520 eV. Each layer is relaxed in r²SCAN as a strained bulk crystal. Its band edges are those of a dielectric-dependent hybrid, which is PBE0 with its share of exact exchange set once to the inverse of the layer's electronic permittivity in r²SCAN. r²SCAN adds the shifts from a finer k-mesh and from spin–orbit coupling. The potentials at the atoms of an r²SCAN superlattice line up the two layers, whose middles are held while the interfaces relax, and the barriers are the mean of its two interfaces'."}, "check_against_measurements": {"summary": "The barrier for electrons was compared with 10 measured junctions of β-(Al,Ga)₂O₃ on β-Ga₂O₃ (Bhuiyan et al., 2020, 2021 and 2023; Wakabayashi et al., 2018), each a valence offset from photoemission plus measured gaps, with up to 52% Al, which was rounded to eighths. Its mean error was 0.07 eV in a value and 0.12 eV in a change between two junctions, but nine of the ten come from one laboratory and are uncertain by 0.15 to 0.2 eV, and four are on (100), which isn't offered here since its calculated value depends by up to 0.2 eV on where the alloy's cell is cut. The barrier for holes, on which the type of alignment rests, failed its check, and the face's effect, alloys with In or more Al, other substrates and the gaps are unchecked.", "properties": {"barrier for electrons": {"bar": "met", "least_change_taken_as_resolved": "0.2 eV"}}, "failed": {"barrier for holes": "an error in a change of 0.133 eV, against a bar of 0.06 and 0.125 for predicting no change"}}, "warnings": "An alloy is one small ordered cell, the interfaces are undoped, and the atoms don't vibrate. Whether a layer could be grown, or would relax its strain, separate or take another structure, is untested.", "definitions": "The barrier for electrons is the second layer's conduction edge less the first's, and that for holes is the first's valence edge less the second's. Of the four methods, the last is the result, and the only one that the check against measurements speaks of. The substrate only sets the lattice in the plane. Strain is positive under tension, against a lattice that in an alloy is interpolated linearly between calculated ones.", "barriers_from_the_first_layer_into_the_second_eV": {"r²SCAN": {"electrons": 0.61, "holes": -0.191}, "HSE06": {"electrons": 0.541, "holes": -0.173}, "dielectric-dependent hybrid": {"electrons": 0.644, "holes": 0.025}, "that hybrid with spin–orbit coupling": {"electrons": 0.644, "holes": 0.025}}, "calculated_alignment": "between straddling and staggered, as one barrier is under 0.1 eV", "layers": [{"material": "β-Ga₂O₃", "is_an_ordered_model_of_an_alloy": false, "strains_along_the_cell_vectors_in_the_plane_percent": [-0.11, -0.59], "principal_strains_in_the_plane_percent": [-0.59, -0.11], "strain_along_the_growth_percent": 0.25, "mean_bonds_A": {"Ga–O": 1.994, "Ga–O in tetrahedra": 1.842}, "electronic_permittivity_r2scan": 3.76, "share_of_exact_exchange": 0.266, "orbitals_of_the_edges_r2scan": {"valence": {"O 2p": 0.986, "Ga 3d": 0.007}, "conduction": {"O 2s": 0.319, "O 2p": 0.009, "Ga 4s": 0.658, "Ga 4p": 0.013}}, "gap_eV": {"r²SCAN": 3.054, "HSE06": 4.212, "dielectric-dependent hybrid": 5.1, "that hybrid with spin–orbit coupling": 5.101}, "structure_before_relaxing_A": {"symbols": ["O", "O", "O", "O", "O", "O", "O", "O", "O", "O", "O", "O", "Ga", "Ga", "Ga", "Ga", "Ga", "Ga", "Ga", "Ga"], "cell": [[14.720552, 0.0, 0.0], [0.0, 3.021, 0.0], [3.433867, 0.0, 4.700625]], "positions": [[3.291805, 0.0, 1.020036], [10.652081, 1.5105, 1.020036], [13.047112, 0.0, 1.034138], [5.686836, 1.5105, 1.034138], [8.211368, 0.0, 1.245666], [15.571644, 1.5105, 1.245666], [9.94305, 0.0, 3.454959], [2.582774, 1.5105, 3.454959], [5.107307, 0.0, 3.666488], [12.467583, 1.5105, 3.666488], [14.862614, 0.0, 3.680589], [7.502338, 1.5105, 3.680589], [5.025591, 0.0, 0.028204], [12.385867, 1.5105, 0.028204], [13.128828, 0.0, 4.672421], [5.768552, 1.5105, 4.672421], [14.717741, 0.0, 1.809741], [7.357465, 1.5105, 1.809741], [3.436678, 0.0, 2.890884], [10.796954, 1.5105, 2.890884]]}, "structure_after_relaxing_A": {"symbols": ["O", "O", "O", "O", "O", "O", "O", "O", "O", "O", "O", "O", "Ga", "Ga", "Ga", "Ga", "Ga", "Ga", "Ga", "Ga"], "cell": [[14.720552, 0.0, 0.0], [0.0, 3.021, 0.0], [3.414847, 0.0, 4.702245]], "positions": [[3.290864, -0.0, 1.018733], [10.65114, 1.5105, 1.018733], [13.049303, -0.0, 1.036139], [5.689027, 1.5105, 1.036139], [8.207311, -0.0, 1.239402], [15.567587, 1.5105, 1.239402], [9.928087, -0.0, 3.462843], [2.567811, 1.5105, 3.462843], [5.086096, -0.0, 3.666106], [12.446372, 1.5105, 3.666106], [14.844535, -0.0, 3.683512], [7.484259, 1.5105, 3.683512], [5.034972, -0.0, 0.012281], [12.395248, 1.5105, 0.012281], [13.100426, -0.0, 4.689965], [5.74015, 1.5105, 4.689965], [14.704498, -0.0, 1.822588], [7.344222, 1.5105, 1.822588], [3.4309, -0.0, 2.879658], [10.791176, 1.5105, 2.879658]]}}, {"material": "β-AlIn₀.₂₅Ga₀.₇₅O₃", "is_an_ordered_model_of_an_alloy": true, "strains_along_the_cell_vectors_in_the_plane_percent": [0.0, 0.0], "principal_strains_in_the_plane_percent": [-0.0, 0.0], "strain_along_the_growth_percent": 0.07, "mean_bonds_A": {"In–O": 2.129, "Al–O": 1.951, "Al–O in tetrahedra": 1.795, "Ga–O in tetrahedra": 1.839}, "electronic_permittivity_r2scan": 3.4, "share_of_exact_exchange": 0.294, "orbitals_of_the_edges_r2scan": {"valence": {"O 2p": 0.98, "Al 3p": 0.007}, "conduction": {"O 2s": 0.286, "O 2p": 0.091, "In 5s": 0.166, "Al 3s": 0.137, "Al 3p": 0.008, "Ga 4s": 0.296, "Ga 4p": 0.012}}, "gap_eV": {"r²SCAN": 3.473, "HSE06": 4.58, "dielectric-dependent hybrid": 5.769, "that hybrid with spin–orbit coupling": 5.769}, "structure_before_relaxing_A": {"symbols": ["O", "O", "O", "O", "O", "O", "O", "O", "O", "O", "O", "O", "In", "Al", "Al", "Al", "Al", "Ga", "Ga", "Ga"], "cell": [[14.720552, 0.0, 0.0], [0.0, 3.021, 0.0], [3.4063, 0.0, 4.653538]], "positions": [[3.285822, 0.0, 1.009818], [10.646098, 1.5105, 1.009818], [13.041047, 0.0, 1.023778], [5.680771, 1.5105, 1.023778], [8.204063, 0.0, 1.233187], [15.564339, 1.5105, 1.233187], [9.922788, 0.0, 3.42035], [2.562512, 1.5105, 3.42035], [5.085805, 0.0, 3.629759], [12.446081, 1.5105, 3.629759], [14.841029, 0.0, 3.64372], [7.480753, 1.5105, 3.64372], [5.025425, 0.0, 0.027921], [12.385701, 1.5105, 0.027921], [13.101426, 0.0, 4.625616], [5.74115, 1.5105, 4.625616], [14.707127, 0.0, 1.791612], [7.346852, 1.5105, 1.791612], [3.419724, 0.0, 2.861926], [10.78, 1.5105, 2.861926]]}, "structure_after_relaxing_A": {"symbols": ["O", "O", "O", "O", "O", "O", "O", "O", "O", "O", "O", "O", "In", "Al", "Al", "Al", "Al", "Ga", "Ga", "Ga"], "cell": [[14.720552, 0.0, 0.0], [0.0, 3.021, 0.0], [3.448173, 0.0, 4.656591]], "positions": [[3.083773, 0.0, 1.041761], [10.750941, 1.5105, 0.931721], [13.069028, 0.0, 0.981753], [5.761605, 1.5105, 1.189765], [8.374576, 0.0, 1.193843], [15.446603, 1.5105, 1.262656], [10.140069, 0.0, 3.344951], [2.496832, 1.5105, 3.457069], [4.967331, 0.0, 3.76311], [12.601926, 1.5105, 3.678362], [14.878855, 0.0, 3.60788], [7.322133, 1.5105, 3.608914], [5.01399, 0.0, -0.01356], [12.395027, 1.5105, -0.010257], [13.257564, 0.0, 4.618507], [5.610166, 1.5105, 4.691031], [14.668768, 0.0, 1.793703], [7.47698, 1.5105, 1.754847], [3.357873, 0.0, 2.889925], [11.013206, 1.5105, 2.779929]]}}], "superlattice": {"thicknesses_A": {"β-AlIn₀.₂₅Ga₀.₇₅O₃": 14.0, "β-Ga₂O₃": 14.1}, "atoms_held": [1, 4, 7, 10, 13, 16, 19, 22, 25, 28, 31, 34, 37, 40, 43, 46, 49, 52, 55, 58, 61, 64, 67, 70, 73, 76, 79, 82, 85, 88, 91, 94, 97, 100, 103, 106, 109, 112, 115, 118], "structure_before_relaxing_A": {"symbols": ["O", "O", "O", "O", "O", "O", "O", "O", "O", "O", "O", "O", "O", "O", "O", "O", "O", "O", "O", "O", "O", "O", "O", "O", "O", "O", "O", "O", "O", "O", "O", "O", "O", "O", "O", "O", "In", "In", "In", "Al", "Al", "Al", "Al", "Al", "Al", "Al", "Al", "Al", "Al", "Al", "Al", "Ga", "Ga", "Ga", "Ga", "Ga", "Ga", "Ga", "Ga", "Ga", "O", "O", "O", "O", "O", "O", "O", "O", "O", "O", "O", "O", "O", "O", "O", "O", "O", "O", "O", "O", "O", "O", "O", "O", "O", "O", "O", "O", "O", "O", "O", "O", "O", "O", "O", "O", "Ga", "Ga", "Ga", "Ga", "Ga", "Ga", "Ga", "Ga", "Ga", "Ga", "Ga", "Ga", "Ga", "Ga", "Ga", "Ga", "Ga", "Ga", "Ga", "Ga", "Ga", "Ga", "Ga", "Ga"], "cell": [[14.720552, 0.0, 0.0], [0.0, 3.021, 0.0], [5.868508, 0.0, 28.076508]], "positions": [[3.083773, 0.0, 1.041761], [6.531946, 0.0, 5.698352], [9.980119, 0.0, 10.354943], [10.750941, 1.5105, 0.931721], [14.199114, 1.5105, 5.588312], [2.926735, 1.5105, 10.244903], [13.069028, 0.0, 0.981753], [1.796649, 0.0, 5.638344], [5.244822, 0.0, 10.294935], [5.761605, 1.5105, 1.189765], [9.209778, 1.5105, 5.846356], [12.657951, 1.5105, 10.502947], [8.374576, 0.0, 1.193843], [11.822749, 0.0, 5.850434], [15.270922, 0.0, 10.507025], [0.726051, 1.5105, 1.262656], [4.174224, 1.5105, 5.919247], [7.622397, 1.5105, 10.575838], [10.140069, 0.0, 3.344951], [13.588242, 0.0, 8.001542], [17.036415, 0.0, 12.658133], [2.496832, 1.5105, 3.457069], [5.945005, 1.5105, 8.11366], [9.393178, 1.5105, 12.770251], [4.967331, 0.0, 3.76311], [8.415504, 0.0, 8.419701], [11.863677, 0.0, 13.076292], [12.601926, 1.5105, 3.678362], [16.050099, 1.5105, 8.334953], [4.77772, 1.5105, 12.991544], [14.878855, 0.0, 3.60788], [3.606476, 0.0, 8.264471], [7.054649, 0.0, 12.921062], [7.322133, 1.5105, 3.608914], [10.770306, 1.5105, 8.265505], [14.218479, 1.5105, 12.922096], [10.882498, 0.0, 28.062948], [8.462163, 0.0, 4.643031], [11.910336, 0.0, 9.299622], [18.263535, 1.5105, 28.066251], [1.122648, 1.5105, 4.646334], [4.570821, 1.5105, 9.302925], [13.257564, 0.0, 4.618507], [1.985185, 0.0, 9.275098], [5.433358, 0.0, 13.931689], [5.610166, 1.5105, 4.691031], [9.058339, 1.5105, 9.347622], [12.506512, 1.5105, 14.004213], [14.668768, 0.0, 1.793703], [3.396389, 0.0, 6.450294], [6.844562, 0.0, 11.106885], [7.47698, 1.5105, 1.754847], [10.925153, 1.5105, 6.411438], [14.373326, 1.5105, 11.068029], [3.357873, 0.0, 2.889925], [6.806046, 0.0, 7.546516], [10.254219, 0.0, 12.203107], [11.013206, 1.5105, 2.779929], [14.461379, 1.5105, 7.43652], [3.189, 1.5105, 12.093111], [13.635383, 0.0, 14.988506], [17.05023, 0.0, 19.690751], [5.744525, 0.0, 24.392996], [6.275107, 1.5105, 14.988506], [9.689954, 1.5105, 19.690751], [13.104801, 1.5105, 24.392996], [8.67327, 0.0, 15.005912], [12.088117, 0.0, 19.708157], [15.502964, 0.0, 24.410402], [16.033546, 1.5105, 15.005912], [4.727841, 1.5105, 19.708157], [8.142688, 1.5105, 24.410402], [3.831278, 0.0, 15.209175], [7.246125, 0.0, 19.91142], [10.660972, 0.0, 24.613665], [11.191554, 1.5105, 15.209175], [14.606401, 1.5105, 19.91142], [18.021248, 1.5105, 24.613665], [5.552054, 0.0, 17.432616], [8.966901, 0.0, 22.134861], [12.381748, 0.0, 26.837106], [12.91233, 1.5105, 17.432616], [16.327177, 1.5105, 22.134861], [19.742024, 1.5105, 26.837106], [15.430615, 0.0, 17.635879], [18.845462, 0.0, 22.338124], [7.539757, 0.0, 27.040369], [8.070339, 1.5105, 17.635879], [11.485186, 1.5105, 22.338124], [14.900033, 1.5105, 27.040369], [10.468502, 0.0, 17.653285], [13.883349, 0.0, 22.35553], [17.298196, 0.0, 27.057775], [17.828778, 1.5105, 17.653285], [6.523073, 1.5105, 22.35553], [9.93792, 1.5105, 27.057775], [15.379491, 0.0, 13.982054], [4.073786, 0.0, 18.684299], [7.488633, 0.0, 23.386544], [8.019215, 1.5105, 13.982054], [11.434062, 1.5105, 18.684299], [14.848909, 1.5105, 23.386544], [8.724393, 0.0, 18.659738], [12.13924, 0.0, 23.361983], [15.554087, 0.0, 28.064228], [16.084669, 1.5105, 18.659738], [19.499516, 1.5105, 23.361983], [8.193811, 1.5105, 28.064228], [10.328465, 0.0, 15.792361], [13.743312, 0.0, 20.494606], [17.158159, 0.0, 25.196851], [17.688741, 1.5105, 15.792361], [6.383036, 1.5105, 20.494606], [9.797883, 1.5105, 25.196851], [13.775419, 0.0, 16.849431], [17.190266, 0.0, 21.551676], [5.884561, 0.0, 26.253921], [6.415143, 1.5105, 16.849431], [9.82999, 1.5105, 21.551676], [13.244837, 1.5105, 26.253921]]}, "structure_after_relaxing_A": {"symbols": ["O", "O", "O", "O", "O", "O", "O", "O", "O", "O", "O", "O", "O", "O", "O", "O", "O", "O", "O", "O", "O", "O", "O", "O", "O", "O", "O", "O", "O", "O", "O", "O", "O", "O", "O", "O", "In", "In", "In", "Al", "Al", "Al", "Al", "Al", "Al", "Al", "Al", "Al", "Al", "Al", "Al", "Ga", "Ga", "Ga", "Ga", "Ga", "Ga", "Ga", "Ga", "Ga", "O", "O", "O", "O", "O", "O", "O", "O", "O", "O", "O", "O", "O", "O", "O", "O", "O", "O", "O", "O", "O", "O", "O", "O", "O", "O", "O", "O", "O", "O", "O", "O", "O", "O", "O", "O", "Ga", "Ga", "Ga", "Ga", "Ga", "Ga", "Ga", "Ga", "Ga", "Ga", "Ga", "Ga", "Ga", "Ga", "Ga", "Ga", "Ga", "Ga", "Ga", "Ga", "Ga", "Ga", "Ga", "Ga"], "cell": [[14.720552, 0.0, 0.0], [0.0, 3.021, 0.0], [5.868508, 0.0, 28.076508]], "positions": [[3.126908, 0.0, 1.062032], [6.531946, 0.0, 5.698352], [9.996464, 0.0, 10.360238], [10.807566, 1.5105, 0.965119], [14.199114, 1.5105, 5.588312], [2.91421, 1.5105, 10.280587], [13.103331, 0.0, 0.986968], [1.796649, 0.0, 5.638344], [5.251359, -0.0, 10.276843], [5.721254, 1.5105, 1.185246], [9.209778, 1.5105, 5.846356], [12.690961, 1.5105, 10.527544], [8.318873, -0.0, 1.239461], [11.822749, 0.0, 5.850434], [15.267152, -0.0, 10.493927], [0.699694, 1.5105, 1.297808], [4.174224, 1.5105, 5.919247], [7.630105, 1.5105, 10.590345], [10.141071, 0.0, 3.355371], [13.588242, 0.0, 8.001542], [16.846822, -0.0, 12.727908], [2.497919, 1.5105, 3.45632], [5.945005, 1.5105, 8.11366], [9.45582, 1.5105, 12.775079], [4.978194, 0.0, 3.772286], [8.415504, 0.0, 8.419701], [11.974027, 0.0, 13.03952], [12.617269, 1.5105, 3.683196], [16.050099, 1.5105, 8.334953], [4.63985, 1.5105, 13.006411], [14.885462, 0.0, 3.628367], [3.606476, 0.0, 8.264471], [6.939004, -0.0, 12.914888], [7.308464, 1.5105, 3.628622], [10.770306, 1.5105, 8.265505], [14.373094, 1.5105, 12.991484], [10.887025, -0.0, 28.027337], [8.462163, 0.0, 4.643031], [11.928116, 0.0, 9.319437], [18.324543, 1.5105, 28.079611], [1.122648, 1.5105, 4.646334], [4.57018, 1.5105, 9.323293], [13.263303, 0.0, 4.637605], [1.985185, 0.0, 9.275098], [5.30326, -0.0, 13.943759], [5.615782, 1.5105, 4.707651], [9.058339, 1.5105, 9.347622], [12.65244, 1.5105, 13.956237], [14.665889, 0.0, 1.831814], [3.396389, 0.0, 6.450294], [6.83275, -0.0, 11.096513], [7.419363, 1.5105, 1.781214], [10.925153, 1.5105, 6.411438], [14.411253, 1.5105, 11.121845], [3.373297, 0.0, 2.909338], [6.806046, 0.0, 7.546516], [10.327135, 0.0, 12.209104], [11.020619, 1.5105, 2.809219], [14.461379, 1.5105, 7.43652], [3.018373, 1.5105, 12.160162], [13.592497, -0.0, 14.96817], [17.05023, 0.0, 19.690751], [5.727841, -0.0, 24.391644], [6.221928, 1.5105, 14.955371], [9.689954, 1.5105, 19.690751], [13.120987, 1.5105, 24.355634], [8.642688, -0.0, 14.998701], [12.088117, 0.0, 19.708157], [15.493839, 0.0, 24.430998], [16.051574, 1.5105, 15.013209], [4.727841, 1.5105, 19.708157], [8.112851, 1.5105, 24.384929], [3.87969, 0.0, 15.168676], [7.246125, 0.0, 19.91142], [10.672072, 0.0, 24.626693], [11.221204, 1.5105, 15.186691], [14.606401, 1.5105, 19.91142], [18.007608, 1.5105, 24.597674], [5.549685, -0.0, 17.422688], [8.966901, 0.0, 22.134861], [12.57782, 0.0, 26.77064], [12.910461, 1.5105, 17.434039], [16.327177, 1.5105, 22.134861], [19.682378, 1.5105, 26.840058], [15.415472, -0.0, 17.630377], [18.845462, 0.0, 22.338124], [7.426885, -0.0, 27.087544], [8.05448, 1.5105, 17.630591], [11.485186, 1.5105, 22.338124], [15.04289, 1.5105, 27.02833], [10.462138, -0.0, 17.633898], [13.883349, 0.0, 22.35553], [17.410409, 0.0, 27.065852], [17.831235, 1.5105, 17.636765], [6.523073, 1.5105, 22.35553], [9.773006, 1.5105, 26.980983], [15.366784, 0.0, 14.005262], [4.073786, 0.0, 18.684299], [7.468832, -0.0, 23.364731], [7.959837, 1.5105, 13.968922], [11.434062, 1.5105, 18.684299], [14.855194, 1.5105, 23.365408], [8.721963, -0.0, 18.640652], [12.13924, 0.0, 23.361983], [15.67947, 0.0, 28.058405], [16.078026, 1.5105, 18.640908], [19.499516, 1.5105, 23.361983], [8.046003, 1.5105, 28.114862], [10.330206, -0.0, 15.754411], [13.743312, 0.0, 20.494606], [17.163393, 0.0, 25.213296], [17.731835, 1.5105, 15.764539], [6.383036, 1.5105, 20.494606], [9.764564, 1.5105, 25.134049], [13.759076, -0.0, 16.830782], [17.190266, 0.0, 21.551676], [5.811239, -0.0, 26.250272], [6.406239, 1.5105, 16.821745], [9.82999, 1.5105, 21.551676], [13.422959, 1.5105, 26.182742]]}}, "run_times": ["r²SCAN relaxation of a strained layer in the DFT code, 2 runs (20 atoms): 32 to 53 s each on 16 vCPUs (Intel Xeon).", "r²SCAN bands and permittivity of a strained layer in the DFT code, 2 runs (20 atoms): 45 to 113 s each on 16 vCPUs (AMD EPYC).", "r²SCAN, HSE06, dielectric-dependent hybrid and spin–orbit levels of a strained layer in the DFT code, 2 runs (20 atoms): 34 to 49 s each on 16 vCPUs (AMD EPYC).", "r²SCAN relaxation of the superlattice (120 atoms): 93 s on 16 vCPUs (Intel Xeon)."]}